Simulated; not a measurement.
{"formula": "La2Fe2Si2C", "space_group": "C2/m", "property": "plasma frequency and Fermi velocity", "method": {"name": "r²SCAN", "program": "The DFT code and BoltzTraP2 26.3.1", "known_error": "In our tests on 28 metals, its plasma frequencies missed the measured ones by 13% in the median and were mostly too high, most of all in the magnets Fe and FeSn, at 1.7 and 2.6 times the measured."}, "notes": ["BoltzTraP2 interpolated the bands from 9425 irreducible k-points. The sums over the Fermi surface are at 300 K, without spin–orbit coupling, averaged over magnetic domains. The plasma frequency is Drude's, unscreened. All electrons are taken to have one mean free path λ, which isn't calculated. Correlations that make electrons heavier are left out.", "These are the figures of the magnetic order that is given, and can change much with that order.", "The remaining notes are on the crystal's structure and ground state.", "r²SCAN can give a metal moments that are too large, or that the real one lacks, and can choose the wrong order."], "caution": "Some of these results are doubtful; see the notes after them.", "structure": {"cell": {"a": 11.236, "b": 4.085, "c": 7.198, "beta": 128.99}, "sites": [["La", "4i", 0.4443, 0, 0.7014], ["Fe", "4i", 0.19, 0, 0.0863], ["Si", "4i", 0.1864, 0, 0.7555], ["C", "2a", 0, 0, 0]], "relaxed_in": "r²SCAN", "starting_structure": "a calculated one from the Materials Project"}, "values": {"plasma_frequency_eV": 0.95, "rms_fermi_velocity_1e5_m_per_s": 1.89, "resistivity_times_mean_free_path_1e-16_ohm_m2": 116, "lowest_plasma_frequency_eV": 0.82, "highest_plasma_frequency_eV": 1.04, "resistivity_times_mean_free_path_along_best_axis_1e-16_ohm_m2": 99.0, "resistivity_times_mean_free_path_along_worst_axis_1e-16_ohm_m2": 152}, "ground_state": {"method": "r²SCAN", "program": "dft", "energy_above_hull_meV_per_atom": 0, "magnetic_order": "antiferromagnetic"}, "notes_on_the_results": {"notes": ["The plasma frequency is 1.04 eV along b, 0.97 at 14° from the normal to the bc plane and 0.82 at 14° from c, with a root mean square of 0.95. On their own k-mesh, these sums have 0.18 states per eV and atom at the Fermi level.", "The resistivity times λ is 99.0 × 10⁻¹⁶ Ω m² along b, 108 at 14° from the normal to the bc plane and 152 at 14° from c, with a harmonic mean of 116.", "These figures aren't quite converged: between the two densest k-meshes that were used, the lowest, the middle and the highest plasma frequency differ by 0.03, 0.03 and 0.04 eV, and their root mean square by 3%.", "In this method it has few carriers, whose number rests on a slight overlap of the bands, so these figures are only rough.", "The remaining notes are on the crystal's structure and ground state.", "In its magnetic order, a distortion strains the crystal by up to 0.6% and shifts atoms by up to 0.04 Å, which is averaged out in the structure that is given."]}, "run_times": {"this_property": ["r²SCAN single point with band energies, 29 runs (14 atoms, 480 k-points, spin-polarised): from 75 s (bands at 162 k-points) to 2.2 min (bands at 628 k-points) on 16 vCPUs (AMD EPYC), summing to 50 min.", "BoltzTraP2, band interpolation and Boltzmann transport, 3 runs (14 atoms, 12 bands): from 5 s (162 irreducible k-points) to 9 s (1,202 irreducible k-points) on 4 vCPUs (AMD EPYC), summing to 20 s.", "BoltzTraP2, band interpolation and Boltzmann transport, 2 runs (14 atoms, 12 bands): 21 s (3,278 irreducible k-points) and 4.0 min (9,425 irreducible k-points) on 32 vCPUs (AMD EPYC).", "Together these used 16 vCPU-hours."]}}